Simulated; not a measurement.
{"formula": "K3LuSi2O7", "space_group": "P6_3/mmc", "property": "refractive index and optical absorption", "method": {"name": "r²SCAN by independent particles, moved to HSE06's gap, without excitons, local fields, phonons or spin–orbit coupling", "program": "dft", "known_error": "In our tests on 54 crystals with direct gaps over 1.2 eV, it missed the refractive index measured below the gap by 3% on average, while Abbe numbers were about a quarter too high, and absorption near the edge was often only half the measured."}, "notes": ["r²SCAN puts lutetium's filled 4f level too high, so it may form the valence top here or mix into it, where a real crystal's doesn't.", "The remaining notes are on the crystal's structure and ground state.", "The gap in r²SCAN is typically 20 to 30% too narrow, by our tests."], "structure": {"cell": {"a": 5.723, "c": 13.979}, "sites": [["K", "2b", 0, 0, 0.25], ["K", "4f", "1/3", "2/3", 0.5892], ["Lu", "2a", 0, 0, 0], ["Si", "4f", "1/3", "2/3", 0.1318], ["O", "2c", "1/3", "2/3", 0.25], ["O", "12k", 0.1781, 0.3562, 0.0952]], "relaxed_in": "r²SCAN", "starting_structure": "a measured one from the Crystallography Open Database"}, "values": {"refractive_index_at_long_wavelengths": 1.62, "electronic_permittivity": 2.61, "refractive_index_at_589_nm": 1.63, "birefringence_at_long_wavelengths": 0.005, "birefringence_at_589_nm": 0.005, "abbe_number": 63, "onset_of_direct_absorption_at_1_per_μm_eV": 6.05, "onset_above_band_gap_eV": 0.84, "onset_of_direct_absorption_at_10_per_μm_eV": 7.93, "direct_absorption_at_589_nm_per_μm": 0, "efficiency_of_an_ideal_solar_cell_0.5_μm_thick_by_direct_absorption_percent": 0.0}, "ground_state": {"method": "r²SCAN", "program": "dft", "energy_above_hull_meV_per_atom": 0, "magnetic_order": "none"}, "notes_on_the_results": {"notes": ["Every transition is moved up by 1.02 eV, which makes the least direct gap 5.21 eV, as in HSE06. That is also its band gap.", "The transition across r²SCAN's least direct gap, at Γ, is forbidden or nearly so: its Kane energy 2|p|²/m is under 0.01 eV. The first transition at that point whose mean Kane energy is 1 eV or more lies 0.84 eV higher.", "Direct absorption that is under 1 per μm, but can still matter in a thick piece, begins at the least direct gap of 5.21 eV.", "The polarisations' onsets lie close together: their spread, from where one reaches 1 per μm to where all do, is 0.02 eV.", "Up to 12 eV, the mean ε₂, smoothed, has peaks of 3.6 at 9.0 eV and 3.0 at 10.5 eV.", "The onsets share the error of HSE06's gap. In our tests on crystals other than halides to which it gave 4 to 6 eV, HSE06 missed 14 measured band gaps by 0.4 eV on average, nearly always too narrow, and 28 edges of absorption by as much, either way."]}, "run_times": {"this_property": ["HSE06 single point with band energies (26 atoms, 32 k-points, bands at 2 k-points): 42 s on 16 vCPUs (AMD EPYC).", "r²SCAN single point with independent-particle optics, 2 runs (26 atoms, 50 k-points): 26 s (1 k-point for the optics, 57 empty bands) and 11 min (93 empty bands) on 4 vCPUs (AMD EPYC).", "Together these used 55 vCPU-minutes."]}}